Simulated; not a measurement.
{"formula": "ZrNbCu2Sn4", "space_group": "P4mm", "property": "optical response and colour of a metal", "method": {"name": "r²SCAN", "program": "dft", "known_error": "In our tests on 21 metals, its reflectance near 633 nm missed the measured one by 4 percentage points in the median, but by 19 to 28 in copper, TiN and AuAl₂, and in an earlier test by 38 in VN."}, "notes": ["The spectrum is that of independent particles, without local fields or spin–orbit coupling. The free electrons' damping isn't calculated, but taken as 0.1 eV. The transitions between bands are smeared by 0.1 eV, and their lifetimes, which would smooth peaks and dips, are left out.", "A reflectance is a flat surface's at normal incidence, and the colour is that of its mirror reflection in daylight. They and ε are means over polarisations. The film is free-standing and has that mean ε, and the sunlight is AM1.5G. The sphere is far smaller than the wavelength, and a value for a range is a mean over photon energy.", "r²SCAN puts the filled d bands of Cu too high, so any transitions from them begin too low, in a true metal by some tenths of an eV.", "The lowest plasmon is taken as the first energy at which ε₁ rises through zero with an ε₂ under 2, or under 5 if that zero is sharp. The strongest peak of energy loss can lie far higher. Over 8 eV ε₁ often grazes zero, so the plasmon can be many eV wide, and another zero could have counted. Its energy hasn't been tested against measurement.", "The remaining notes are on the crystal's structure and ground state.", "r²SCAN puts grey tin, the reference for Sn, about 0.1 eV per atom too far below white tin, the metal (against the real difference in Mehl et al., arXiv:2010.07168). So a metal's formation energy can be about 0.1 eV too high for each Sn atom, as our fit to measured intermetallics also finds, with a wide scatter. That changes its energy above the hull only where elemental Sn is a competing phase."], "values": {"unscreened_plasma_energy_of_free_electrons_eV": 2.53, "least_unscreened_plasma_energy_over_polarisations_eV": 1.76, "polarisation_of_plasmon_and_onset": "across c", "lowest_plasmon_eV": 15.75, "interband_onset_eV": null, "reflectance_percent": {"450 nm": 53, "550 nm": 57, "633 nm": 56, "650 nm": 56}, "permittivity_at_633_nm": {"ε1": 6.5, "ε2": 27}, "interband_ε2": {"0.5 eV": 41, "0.75 eV": 34, "1 eV": 29, "1.25 eV": 28, "1.5 eV": 31, "2 eV": 27, "3 eV": 19, "5 eV": 12}, "colour_CIELAB": {"L*": 79, "a*": -2, "b*": 3, "C*": 4}, "sunlight_absorbed_by_an_opaque_piece_percent": 44, "daylight_through_a_10_nm_film_percent": 16, "width_of_hyperbolic_range_eV": 0.0, "absorption_of_a_small_sphere_in_water_um2_per_um3": {"400 to 700 nm": 11, "700 to 1350 nm": 3.3}, "mean_interband_ε2_from_800_to_2500_nm": 33}, "structure": {"cell": {"a": 4.088, "c": 9.271}, "sites": [["Zr", "1a", 0, 0, 0], ["Nb", "1b", 0.5, 0.5, 0.4866], ["Cu", "2c", 0.5, 0, 0.7404], ["Sn", "1a", 0, 0, 0.5664], ["Sn", "1b", 0.5, 0.5, 0.9156], ["Sn", "2c", 0.5, 0, 0.2501]], "relaxed_in": "r²SCAN", "starting_structure": "a calculated one from the Open Quantum Materials Database"}, "ground_state": {"method": "r²SCAN", "program": "dft", "energy_above_hull_meV_per_atom": 46, "magnetic_order": "none"}, "notes_on_the_results": {"notes": ["The free electrons' plasma energy is 2.53 eV (2.8 across c and 1.8 along c). The plasmon is given for light polarised across c, where the crystal conducts best. That polarisation's ε₁ first rises through zero at 0.37 eV, but with an ε₂ of 44 that is too damped to count as a plasmon. The lowest zero that is sharp, or has little loss, is the plasmon at 15.75 eV.", "Up to 8 eV, the mean ε₂ of the transitions between bands has local peaks of 49 at 0.6 eV and 34 at 1.6 eV. For light polarised across c, the ε₂ of the transitions between bands is already over 1 at 0.3 eV, the lowest energy that is looked at, so no onset is given. A clear window, in which it stays under 1 just above the plasmon, is looked for only where the plasmon lies under 5 eV.", "At 633 nm, depending on the polarisation, it reflects 55% across c and 57% along c, a contrast of 3 points by the unrounded values.", "The absorption of a small sphere of it in water has no strong, clear peak between 0.5 and 5 eV, but rises to 43 μm² per μm³ by 5 eV. The sphere's plasmon needs ε₁ near −3.5 and a small ε₂.", "From 2.83 eV to 3.27 eV, ε₁ is negative for one polarisation and positive for another, and that is the widest of several such stretches. But to count as hyperbolic it has to be larger in size than ε₂ in both, and no such range is 0.05 eV wide. Within that stretch it comes nearest at 3.21 eV, where ε is 1.4 + 22i across c and −1.1 + 18i along c."]}, "run_times": {"this_property": ["r²SCAN single point with independent-particle optics (8 atoms, 384 k-points, 192-point k-mesh for the optics, 116 bands, k·p interpolation between the k-points): 68 s on 4 vCPUs (AMD EPYC)."]}}